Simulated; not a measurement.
{"series": "Guests in place of Al at 0.0 and 4.2 Å in RuAl(110)", "what_changes": "the guest", "about": "These values are gathered from the members' own records, and the series may have further members that aren't given here. A pair of members is compared in the methods that have both. The methods disagree on it if two put it in opposite orders, each by more than any stated margin, and it's otherwise too close to tell if one is within that margin. Signs are counted likewise. A percentage is null where the mean size is within the margin. Agreement between methods doesn't show that they're right.", "quantities": [{"quantity": "the formation energy at the inner site, in eV", "methods_and_checks": ["Plane-wave PAW DFT in VASP 6.6.1, with its usual datasets at 450 eV. rev-vdW-DF2 made the structures, from the proposals of the learned potential PET-MAD. RPBE, BEEF-vdW and r²SCAN+rVV10 are single points on those, with all lengths scaled to each one's own lattice. The face is an ideal one, in a small cell with no other defect, and energies are electronic unless they say otherwise. The outer site is that element's outermost, and the inner one the deepest that was calculated on the same sublattice, each with its depth under the face's outermost atoms. B, C, N, O, P, S, the halogens, Ga, As, In and Sb are counted from their hydrides less H2, H from H2, Mn from its free atom, and the rest from their solids. Our check against measurements, mostly quoted ones, had only lone atoms in pure metals, with no halogen and only two on a lattice site. It added the interstitials' zero-point energies. For the deepest H's energy against the enthalpy of solution in the bulk, in 14 cases (H), rev-vdW-DF2 was off by a mean 0.11 eV (24% of their mean size), and by 21% in the changes between them, which met our mark. The first figure is 42% in RPBE, 52% in BEEF-vdW and 23% in r²SCAN+rVV10. For the face's state against the deepest, beside the enthalpy of segregation, in 15 cases (C, S, Si and H), rev-vdW-DF2 was off by a mean 0.29 eV (23% of their mean size), and by 56% in the changes between them, which missed our mark. The first figure is 25% in RPBE, 25% in BEEF-vdW and 30% in r²SCAN+rVV10. Those on a lattice site were off by 0.70 eV (50%) and 0.75 eV (79%), against measurements that we had marked beforehand as weak."], "members": [{"member": "H", "note": "At 0.0 Å the guest lies 1.7 Å off the site, at the side of the vacancy, whose own cost these energies include. At 4.2 Å the guest lies 1.1 Å off the site, at the side of the vacancy, whose own cost these energies include. The state at 2.1 Å isn't the lowest that was found. A structure with one of the film's atoms moved by over 1.5 Å lies 1.11 eV lower, in rev-vdW-DF2 on the structures' mesh, and such structures weren't sought for themselves.", "rev-vdW-DF2": 3.92, "RPBE": 3.9, "BEEF-vdW": 4.06, "r²SCAN+rVV10": 4.17}, {"member": "B"}, {"member": "C", "note": "At 0.0 Å the guest lies 1.1 Å off the site, beside or over the vacancy, rather than in it. At 4.2 Å the guest lies 1.2 Å off the site, beside or over the vacancy, rather than in it. The state at 2.1 Å isn't the lowest that was found. A structure with one of the film's atoms moved by over 1.5 Å lies 0.97 eV lower, in rev-vdW-DF2 on the structures' mesh, and such structures weren't sought for themselves.", "rev-vdW-DF2": 4.74, "RPBE": 5.05, "BEEF-vdW": 4.95, "r²SCAN+rVV10": 5.19}, {"member": "N", "note": "At 0.0 Å the guest lies 1.3 Å off the site, beside or over the vacancy, rather than in it. At 4.2 Å the guest lies 1.3 Å off the site, beside or over the vacancy, rather than in it. The state at 0.0 Å isn't the lowest that was found. A structure with the guest over 2.4 Å from the site lies 0.43 eV lower, in rev-vdW-DF2 on the structures' mesh, and such structures weren't sought for themselves. The state at 2.1 Å isn't the lowest that was found. A structure with one of the film's atoms moved by over 1.5 Å lies 1.06 eV lower, in rev-vdW-DF2 on the structures' mesh, and such structures weren't sought for themselves.", "rev-vdW-DF2": 4.42, "RPBE": 4.84, "BEEF-vdW": 4.72, "r²SCAN+rVV10": 4.84}, {"member": "O", "note": "At 0.0 Å the guest lies 2.1 Å off the site, beside or over the vacancy, rather than in it. At 4.2 Å the guest lies 1.4 Å off the site, beside or over the vacancy, rather than in it. The state at 0.0 Å isn't the lowest that was found. A structure with the guest over 2.4 Å from the site lies 0.10 eV lower, in rev-vdW-DF2 on the structures' mesh, and such structures weren't sought for themselves.", "rev-vdW-DF2": 4.54, "RPBE": 4.97, "BEEF-vdW": 4.75, "r²SCAN+rVV10": 4.73}, {"member": "F", "note": "At 0.0 Å the guest lies 2.4 Å off the site, beside or over the vacancy, rather than in it.", "rev-vdW-DF2": 5.66, "RPBE": 6.01, "BEEF-vdW": 5.73, "r²SCAN+rVV10": 5.91}, {"member": "Si"}, {"member": "P", "RPBE": 0.06}, {"member": "Cl", "note": "At 0.0 Å the guest lies 1.8 Å off the site, beside or over the vacancy, rather than in it.", "rev-vdW-DF2": 4.71, "RPBE": 5.42, "BEEF-vdW": 5.15, "r²SCAN+rVV10": 5.24}, {"member": "Ti"}, {"member": "Cu", "rev-vdW-DF2": 2.18, "RPBE": 2.17, "BEEF-vdW": 2.23, "r²SCAN+rVV10": 2.34}, {"member": "Zn", "rev-vdW-DF2": 1.63, "RPBE": 1.65, "BEEF-vdW": 1.66, "r²SCAN+rVV10": 1.73}, {"member": "Ga"}, {"member": "Ge", "rev-vdW-DF2": 0.5}, {"member": "As", "RPBE": 0.3, "BEEF-vdW": -0.02, "r²SCAN+rVV10": -0.06}, {"member": "Br", "note": "At 0.0 Å the guest lies 1.4 Å off the site, beside or over the vacancy, rather than in it.", "rev-vdW-DF2": 4.27, "RPBE": 5.02, "BEEF-vdW": 4.72, "r²SCAN+rVV10": 4.72}, {"member": "Zr", "rev-vdW-DF2": -0.1, "RPBE": -0.03, "BEEF-vdW": -0.02, "r²SCAN+rVV10": 0.0}, {"member": "Nb"}, {"member": "Mo"}, {"member": "Ru", "note": "The state at 2.1 Å is 0.05 eV lower with spin in rev-vdW-DF2, with a moment of 1.9 μB. Every method's energy includes that gain, and the structure wasn't relaxed with it. The state at 4.2 Å is 0.10 eV lower with spin in rev-vdW-DF2, with a moment of 2.1 μB. Every method's energy includes that gain, and the structure wasn't relaxed with it.", "rev-vdW-DF2": 2.17, "RPBE": 2.11, "BEEF-vdW": 2.2, "r²SCAN+rVV10": 2.34}, {"member": "In", "rev-vdW-DF2": -0.05, "r²SCAN+rVV10": 0.04}, {"member": "Sb"}, {"member": "I", "note": "At 0.0 Å the guest lies 1.3 Å off the site, beside or over the vacancy, rather than in it.", "rev-vdW-DF2": 3.05, "RPBE": 3.74, "BEEF-vdW": 3.36, "r²SCAN+rVV10": 3.28}, {"member": "Hf", "r²SCAN+rVV10": -0.4}, {"member": "Ta", "BEEF-vdW": -0.4}, {"member": "W"}, {"member": "Ir", "rev-vdW-DF2": 2.06, "RPBE": 2.0, "BEEF-vdW": 2.1, "r²SCAN+rVV10": 2.25}, {"member": "Pt", "rev-vdW-DF2": 1.71, "RPBE": 1.67, "BEEF-vdW": 1.81, "r²SCAN+rVV10": 1.9}]}, {"quantity": "the energy at the outer site over that at the inner, in eV", "methods_and_checks": ["Plane-wave PAW DFT in VASP 6.6.1, with its usual datasets at 450 eV. rev-vdW-DF2 made the structures, from the proposals of the learned potential PET-MAD. RPBE, BEEF-vdW and r²SCAN+rVV10 are single points on those, with all lengths scaled to each one's own lattice. The face is an ideal one, in a small cell with no other defect, and energies are electronic unless they say otherwise. The outer site is that element's outermost, and the inner one the deepest that was calculated on the same sublattice, each with its depth under the face's outermost atoms. B, C, N, O, P, S, the halogens, Ga, As, In and Sb are counted from their hydrides less H2, H from H2, Mn from its free atom, and the rest from their solids. Our check against measurements, mostly quoted ones, had only lone atoms in pure metals, with no halogen and only two on a lattice site. It added the interstitials' zero-point energies. For the deepest H's energy against the enthalpy of solution in the bulk, in 14 cases (H), rev-vdW-DF2 was off by a mean 0.11 eV (24% of their mean size), and by 21% in the changes between them, which met our mark. The first figure is 42% in RPBE, 52% in BEEF-vdW and 23% in r²SCAN+rVV10. For the face's state against the deepest, beside the enthalpy of segregation, in 15 cases (C, S, Si and H), rev-vdW-DF2 was off by a mean 0.29 eV (23% of their mean size), and by 56% in the changes between them, which missed our mark. The first figure is 25% in RPBE, 25% in BEEF-vdW and 30% in r²SCAN+rVV10. Those on a lattice site were off by 0.70 eV (50%) and 0.75 eV (79%), against measurements that we had marked beforehand as weak."], "members": [{"member": "H", "note": "At 0.0 Å the guest lies 1.7 Å off the site, at the side of the vacancy, whose own cost these energies include. At 4.2 Å the guest lies 1.1 Å off the site, at the side of the vacancy, whose own cost these energies include. The state at 2.1 Å isn't the lowest that was found. A structure with one of the film's atoms moved by over 1.5 Å lies 1.11 eV lower, in rev-vdW-DF2 on the structures' mesh, and such structures weren't sought for themselves.", "rev-vdW-DF2": -1.36, "RPBE": -1.35, "BEEF-vdW": -1.45, "r²SCAN+rVV10": -1.47}, {"member": "B", "rev-vdW-DF2": -0.5, "RPBE": -0.6, "r²SCAN+rVV10": -0.65}, {"member": "C", "note": "At 0.0 Å the guest lies 1.1 Å off the site, beside or over the vacancy, rather than in it. At 4.2 Å the guest lies 1.2 Å off the site, beside or over the vacancy, rather than in it. The state at 2.1 Å isn't the lowest that was found. A structure with one of the film's atoms moved by over 1.5 Å lies 0.97 eV lower, in rev-vdW-DF2 on the structures' mesh, and such structures weren't sought for themselves.", "rev-vdW-DF2": -1.09, "RPBE": -1.12, "r²SCAN+rVV10": -1.24}, {"member": "N", "note": "At 0.0 Å the guest lies 1.3 Å off the site, beside or over the vacancy, rather than in it. At 4.2 Å the guest lies 1.3 Å off the site, beside or over the vacancy, rather than in it. The state at 0.0 Å isn't the lowest that was found. A structure with the guest over 2.4 Å from the site lies 0.43 eV lower, in rev-vdW-DF2 on the structures' mesh, and such structures weren't sought for themselves. The state at 2.1 Å isn't the lowest that was found. A structure with one of the film's atoms moved by over 1.5 Å lies 1.06 eV lower, in rev-vdW-DF2 on the structures' mesh, and such structures weren't sought for themselves.", "rev-vdW-DF2": -1.31, "RPBE": -1.39, "BEEF-vdW": -1.47, "r²SCAN+rVV10": -1.39}, {"member": "O", "note": "At 0.0 Å the guest lies 2.1 Å off the site, beside or over the vacancy, rather than in it. At 4.2 Å the guest lies 1.4 Å off the site, beside or over the vacancy, rather than in it. The state at 0.0 Å isn't the lowest that was found. A structure with the guest over 2.4 Å from the site lies 0.10 eV lower, in rev-vdW-DF2 on the structures' mesh, and such structures weren't sought for themselves.", "rev-vdW-DF2": -2.08, "RPBE": -2.32, "BEEF-vdW": -2.22, "r²SCAN+rVV10": -2.06}, {"member": "F", "note": "At 0.0 Å the guest lies 2.4 Å off the site, beside or over the vacancy, rather than in it.", "rev-vdW-DF2": -3.57, "RPBE": -3.79, "BEEF-vdW": -3.75, "r²SCAN+rVV10": -3.73}, {"member": "Si", "rev-vdW-DF2": -0.04, "RPBE": -0.09, "BEEF-vdW": -0.07, "r²SCAN+rVV10": -0.08}, {"member": "P", "RPBE": -0.63, "BEEF-vdW": -0.62, "r²SCAN+rVV10": -0.65}, {"member": "Cl", "note": "At 0.0 Å the guest lies 1.8 Å off the site, beside or over the vacancy, rather than in it.", "rev-vdW-DF2": -3.33, "RPBE": -3.64, "BEEF-vdW": -3.65, "r²SCAN+rVV10": -3.73}, {"member": "Ti", "rev-vdW-DF2": 0.32, "RPBE": 0.3, "BEEF-vdW": 0.28}, {"member": "Cu", "rev-vdW-DF2": -0.19, "RPBE": -0.26, "r²SCAN+rVV10": -0.14}, {"member": "Zn"}, {"member": "Ga", "RPBE": -0.48, "BEEF-vdW": -0.5}, {"member": "Ge", "RPBE": -0.59, "BEEF-vdW": -0.6}, {"member": "As", "rev-vdW-DF2": -0.88, "RPBE": -0.95, "BEEF-vdW": -0.94, "r²SCAN+rVV10": -0.95}, {"member": "Br", "note": "At 0.0 Å the guest lies 1.4 Å off the site, beside or over the vacancy, rather than in it.", "rev-vdW-DF2": -3.32, "RPBE": -3.54, "BEEF-vdW": -3.6, "r²SCAN+rVV10": -3.65}, {"member": "Zr", "RPBE": -0.4, "BEEF-vdW": -0.4, "r²SCAN+rVV10": -0.49}, {"member": "Nb", "rev-vdW-DF2": 0.32}, {"member": "Mo", "rev-vdW-DF2": 0.49, "RPBE": 0.46}, {"member": "Ru", "note": "The state at 2.1 Å is 0.05 eV lower with spin in rev-vdW-DF2, with a moment of 1.9 μB. Every method's energy includes that gain, and the structure wasn't relaxed with it. The state at 4.2 Å is 0.10 eV lower with spin in rev-vdW-DF2, with a moment of 2.1 μB. Every method's energy includes that gain, and the structure wasn't relaxed with it.", "rev-vdW-DF2": -0.03, "RPBE": -0.09, "BEEF-vdW": -0.1, "r²SCAN+rVV10": -0.04}, {"member": "In", "rev-vdW-DF2": -1.39, "RPBE": -1.43, "BEEF-vdW": -1.45, "r²SCAN+rVV10": -1.41}, {"member": "Sb", "rev-vdW-DF2": -1.38, "RPBE": -1.37, "BEEF-vdW": -1.35, "r²SCAN+rVV10": -1.39}, {"member": "I", "note": "At 0.0 Å the guest lies 1.3 Å off the site, beside or over the vacancy, rather than in it.", "rev-vdW-DF2": -2.9, "RPBE": -2.93, "BEEF-vdW": -2.95, "r²SCAN+rVV10": -2.99}, {"member": "Hf", "RPBE": -0.14, "BEEF-vdW": -0.12}, {"member": "Ta", "RPBE": 0.46, "BEEF-vdW": 0.48, "r²SCAN+rVV10": 0.51}, {"member": "W", "rev-vdW-DF2": 0.69, "BEEF-vdW": 0.69}, {"member": "Ir", "rev-vdW-DF2": -0.2, "RPBE": -0.28, "BEEF-vdW": -0.28}, {"member": "Pt", "RPBE": -0.4}]}]}